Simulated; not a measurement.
{"formula": "Pd12Cu3Al", "space_group": "P4/mmm", "property": "electric field gradients and quadrupole couplings", "method": {"name": "r²SCAN", "program": "dft", "known_error": "In our tests on 74 crystals, 83 quadrupole couplings of various elements lay typically 10% from the measured ones, and within 25% four times in five, though small ones can be far off."}, "caution": "Some of these results are doubtful; see the notes after them.", "values": {"sites": null}, "structure": {"cell": {"a": 3.851, "c": 15.343}, "sites": [["Pd", "1a", 0, 0, 0], ["Pd", "1b", 0, 0, 0.5], ["Pd", "2g", 0, 0, 0.2491], ["Pd", "4i", 0, 0.5, 0.1243], ["Pd", "4i", 0, 0.5, 0.3749], ["Cu", "1c", 0.5, 0.5, 0], ["Cu", "2h", 0.5, 0.5, 0.2492], ["Al", "1d", 0.5, 0.5, 0.5]], "relaxed_in": "r²SCAN", "starting_structure": "a calculated one from the Alexandria database"}, "ground_state": {"method": "r²SCAN", "program": "dft", "energy_above_hull_meV_per_atom": 27, "magnetic_order": "none"}, "notes_on_the_results": {"notes": ["The gradients are for atoms at rest. Vzz is the tensor's principal value of largest size, in 10²¹ V/m², and η its asymmetry. C_Q is the size of eQVzz/h, for ⁶³Cu, which has spin 3/2 and Q = −220 mb (Stone, IAEA, INDC(NDS)-0833, 2021). A site's number counts its element's sites in the structure's order. None is given as a value, since a gradient at Cu didn't settle.", "The gradient at Cu1 didn't settle, since its Vzz of about −0.02 changes by 0.08 on a coarser mesh of k-points.", "At Cu2, Vzz = −0.017 along c and η = 0, so ⁶³Cu has C_Q = 0.090 MHz and its NQR line at 0.045 MHz. A coarser mesh of k-points changes it by 127%.", "By Löwdin's projections, Cu2's d orbitals hold 9.76 electrons, and dxy + dx²−y² − (dxz + dyz)/2 − dz² is 0.00, with z along the axis of Vzz. These counts move charge from anions to cations, so they compare only between sites with like neighbours, and to about 0.03 electron. A positive imbalance makes Vzz more positive, but uneven p orbitals, which aren't counted, often outweigh it.", "Vzz at other sites: Pd1 +2.05, Pd2 −4.54, Pd3 +1.03, Pd4 +1.28, Pd5 −2.14, Al −0.30.", "At another element's site that isn't called unsure, a coarser mesh of k-points may change the gradient by up to a quarter, or by 0.04 × 10²¹ V/m² where it is small."]}, "run_times": {"this_property": ["r²SCAN single point with electric field gradients (16 atoms, 864 k-points): 24 s on 16 vCPUs (Intel Xeon).", "r²SCAN single point with electric field gradients (16 atoms, 392 k-points): 72 s on 4 vCPUs (Intel Xeon).", "r²SCAN single point (16 atoms, 864 k-points): 45 s on 16 vCPUs (Intel Xeon).", "Together these used 23 vCPU-minutes."]}}